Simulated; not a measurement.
{"formula": "Ac4Bi2N2S", "space_group": "C2/m", "property": "orbital make-up of the electronic states", "method": {"name": "r²SCAN+rVV10, with Löwdin's projections of the states", "program": "our DFT code", "known_error": "In our tests on 61 crystals, our DFT code and VASP agreed within 0.05 eV on a centre and 1 point on a share nine times in ten, but another choice of orbitals often changes a share by 10 to 60% of itself, and typically moves a centre by 0.1 eV, or by 0.3 for an early metal's d and 0.7 for a metal's p."}, "notes": ["Our DFT code projects the states on free atoms' orbitals, made orthogonal by Löwdin's method, and our own script averages over energy, so counts and shares are approximate.", "A shell's centre is the mean energy of the middle 80% of its filled states, over all its element's atoms, and its marks are the means around their 10% and 90% points. Its count includes its share of the bonds, so a formally empty shell has one too.", "What a shell has below the lowest energy that is counted, as in the 2s bands of N, O and F, is left out, so its count can be short.", "Energies are from the Fermi level, and states are counted down to −12 eV, or −17 for Bi 6s. A shell may have gaps between its marks, so its centre is a mean and needn't be a level. Weight in a distant band can pull a mark far out, and the centre too.", "Densities of states are of both spins, and are converged to about 5%, except beside narrow peaks and in dips. Those at the Fermi level are averaged over about 0.1 eV, so beside a steep edge they take in its tail.", "The rest of the states lies in shells that aren't named, such as most elements' outer s, or in no orbital, as between the atoms. Most metals' empty p shells aren't projected on, so their neighbours' counts and shares take in part of that weight.", "The d shell of Ac is wide enough to take in part of the neighbours' states, so its weight in the filled states and at the Fermi level can be too high.", "The f shell of Ac is empty in the free atom, so its count is mixed in from other states, and its weight in the filled states and at the Fermi level depends much on the projection.", "These states are calculated without spin–orbit coupling, which would split Bi 6p."], "caution": "The crystal's structure or ground state is in some doubt; see the notes after the results.", "structure": {"cell": {"a": 15.419, "b": 4.548, "c": 8.316, "beta": 110.47}, "sites": [["Bi", "4i", 0.1087, 0, 0.5435], ["Ac", "4i", 0.2142, 0, 0.1491], ["Ac", "4i", 0.4777, 0, 0.2193], ["N", "4i", 0.328, 0, 0.0038], ["S", "2a", 0, 0, 0]], "relaxed_in": "r²SCAN+rVV10", "starting_structure": "a calculated one from the Alexandria database"}, "values": {"filled_shells": {"Bi 6s": {"electrons_per_atom": 1.6, "centre_eV": -10.43, "lower_mark_eV": -11.3, "upper_mark_eV": -9.3}, "Bi 6p": {"electrons_per_atom": 3.4, "centre_eV": -1.87, "lower_mark_eV": -3.2, "upper_mark_eV": -0.7}, "Ac 6d": {"electrons_per_atom": 1.6, "centre_eV": -2.8, "lower_mark_eV": -8.3, "upper_mark_eV": -1.2}, "Ac 5f": {"electrons_per_atom": 0.4, "centre_eV": -2.69, "lower_mark_eV": -9.1, "upper_mark_eV": -0.9}, "N 2p": {"electrons_per_atom": 3.8, "centre_eV": -2.06, "lower_mark_eV": -2.8, "upper_mark_eV": -1.3}, "S 3p": {"electrons_per_atom": 4.4, "centre_eV": -3.93, "lower_mark_eV": -4.4, "upper_mark_eV": -2.3}}, "states_at_the_fermi_level_per_eV_per_atom": 0.16, "mean_states_per_eV_per_atom_in_ranges_from_the_fermi_level": {"−1.5 to 0 eV": 0.43, "−0.3 to 0 eV": 0.14, "0 to 0.3 eV": 0.15, "0 to 1.5 eV": 0.24}, "shares_at_the_fermi_level_percent": {"Bi 6p": 58, "Ac 6d": 20, "Ac 5f": 8, "N 2p": 5, "Bi 6s": 1, "the rest": 6}, "states_at_the_fermi_level_per_eV_per_atom_of_its_element": {"Bi 6s": 0.009, "Bi 6p": 0.43, "Ac 6d": 0.073, "Ac 5f": 0.031, "N 2p": 0.039, "S 3p": 0.006}}, "ground_state": {"method": "r²SCAN+rVV10", "program": "our DFT code", "energy_above_hull_meV_per_atom": 17, "magnetic_order": "none"}, "notes_on_the_results": {"notes": ["Within 1.5 eV of the Fermi level the density of states, per eV and atom and averaged over about 0.1 eV, is highest (1.02) at −1.45 eV. Within 1.5 eV of the Fermi level it is lowest (0.11) at −0.40 eV.", "The remaining notes are on the crystal's structure and ground state.", "The ground state's bands, in r²SCAN+rVV10, touch or overlap only slightly, and that functional can close a real gap."]}, "run_times": {"this_property": ["Our DFT code, r²SCAN+rVV10 single point with density of states (9 atoms, 320 k-points, 2,025-point k-mesh for the density of states): 90 s on 16 vCPUs (Intel Xeon)."]}}